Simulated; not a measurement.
{"formula": "IrAs3", "space_group": "Im-3", "property": "formation and cohesive energy", "units": {"formation energy": "eV per atom", "cohesive energy": "eV per atom"}, "notes": ["The measured volume is a single paper's, mostly at room temperature, and other papers' can differ from it by 1 or 2%.", "These energies are for 0 K, without zero-point motion, and without spin–orbit coupling unless their method names it.", "The starting structure is a measured one from the Crystallography Open Database, with 16 atoms in the primitive cell.", "A method without structure_from relaxed the crystal itself. Its time sums all of its runs on this crystal, with any search of magnetic orders. A method with structure_from starts from that ground state, whose runs its time leaves out, and so does one with relaxed_again_from, which then relaxes the crystal by its own method. Runs on elements and free atoms, which many crystals share, are mostly left out too. Machines differ, so like runs' times can differ severalfold. K-points are counted before symmetry."], "calculated": {"the local density approximation": [{"method": "LDA", "program": "our DFT code", "notes": ["Its PAW files were made for PBE, and in tests two programs' LDA formation energies typically differed by 0.01 eV per atom, and by 0.02 in oxides."], "values": {"formation energy": -0.441}, "volume_above_measured_percent": -1.2, "vCPU_hours": 0.17, "longest_run": "Our DFT code, LDA single point with band energies (16 atoms, 5×5×5 k-mesh, bands at 35 k-points): 31 s on 4 vCPUs (Intel Xeon)"}], "GGAs": [{"method": "AM05", "program": "VASP 6.6.1", "values": {"formation energy": -0.435}, "volume_above_measured_percent": 0.1}, {"method": "BLYP", "program": "our DFT code", "values": {"formation energy": -0.322}, "volume_above_measured_percent": 10.4, "vCPU_hours": 0.23, "longest_run": "Our DFT code, BLYP relaxation (16 atoms, 5×5×5 k-mesh, 6 steps): 41 s on 4 vCPUs (Intel Xeon)"}, {"method": "PBE", "program": "our DFT code", "values": {"formation energy": -0.42}, "volume_above_measured_percent": 4.2, "vCPU_hours": 0.25, "longest_run": "Our DFT code, PBE relaxation (16 atoms, 4×4×4 k-mesh, 5 steps): 31 s on 4 vCPUs (Intel Xeon)"}, {"method": "PBEsol", "program": "our DFT code", "values": {"formation energy": -0.432}, "volume_above_measured_percent": 0.6, "vCPU_hours": 0.18, "longest_run": "Our DFT code, PBEsol relaxation (16 atoms, 4×4×4 k-mesh, 5 steps): 32 s on 4 vCPUs (Intel Xeon)"}, {"method": "revPBE", "program": "our DFT code", "values": {"formation energy": -0.366}, "volume_above_measured_percent": 5.5, "vCPU_hours": 0.25, "longest_run": "Our DFT code, revPBE relaxation (16 atoms, 4×4×4 k-mesh, 5 steps): 32 s on 4 vCPUs (Intel Xeon)"}, {"method": "RPBE", "program": "our DFT code", "values": {"formation energy": -0.351}, "volume_above_measured_percent": 6.0, "vCPU_hours": 0.27, "longest_run": "Our DFT code, RPBE relaxation (16 atoms, 4×4×4 k-mesh, 5 steps): 32 s on 4 vCPUs (Intel Xeon)"}], "GGAs with dispersion forces": [{"method": "BEEF-vdW", "program": "VASP 6.6.1", "values": {"formation energy": -0.339}, "volume_above_measured_percent": 5.8}, {"method": "optB86b-vdW", "program": "VASP 6.6.1", "values": {"formation energy": -0.391}, "volume_above_measured_percent": 2.6}, {"method": "optB88-vdW", "program": "VASP 6.6.1", "values": {"formation energy": -0.385}, "volume_above_measured_percent": 4.7}, {"method": "PBE+D3", "program": "our DFT code", "values": {"formation energy": -0.406}, "volume_above_measured_percent": 1.1, "vCPU_hours": 0.18, "longest_run": "Our DFT code, PBE+D3 single point with band energies (16 atoms, 5×5×5 k-mesh, bands at 35 k-points): 33 s on 4 vCPUs (Intel Xeon)"}, {"method": "rev-vdW-DF2", "program": "VASP 6.6.1", "values": {"formation energy": -0.383}, "volume_above_measured_percent": 3.0}, {"method": "revPBE+D3", "program": "our DFT code", "values": {"formation energy": -0.39}, "volume_above_measured_percent": -0.4, "vCPU_hours": 0.17, "longest_run": "Our DFT code, revPBE+D3 single point with band energies (16 atoms, 5×5×5 k-mesh, bands at 35 k-points): 33 s on 4 vCPUs (Intel Xeon)"}, {"method": "rVV10", "program": "VASP 6.6.1", "values": {"formation energy": -0.34}, "volume_above_measured_percent": 8.0}, {"method": "vdW-DF-cx", "program": "VASP 6.6.1", "values": {"formation energy": -0.396}, "volume_above_measured_percent": 1.2}, {"method": "vdW-DF2", "program": "VASP 6.6.1", "values": {"formation energy": -0.274}, "volume_above_measured_percent": 15.2}, {"method": "vdW-DF3-opt2", "program": "VASP 6.6.1", "values": {"formation energy": -0.384}, "volume_above_measured_percent": 2.8}], "meta-GGAs": [{"method": "LAK", "program": "VASP 6.6.1", "values": {"formation energy": -0.462}, "volume_above_measured_percent": 5.0}, {"method": "MS2", "program": "VASP 6.6.1", "values": {"formation energy": -0.463}, "volume_above_measured_percent": -0.8}, {"method": "OFR2", "program": "VASP 6.6.1", "notes": ["In our tests this functional took one or more elements, which it isn't run on, to energies that seem too low by over 0.1 eV per atom. A compound could do the same."], "values": {"formation energy": -0.475}, "volume_above_measured_percent": 0.8}, {"method": "revTPSS", "program": "VASP 6.6.1", "notes": ["In our tests this functional took one or more elements, which it isn't run on, to energies that seem too low by over 0.1 eV per atom. A compound could do the same."], "values": {"formation energy": -0.374}, "volume_above_measured_percent": 0.8}, {"method": "r²SCAN", "program": "our DFT code", "values": {"formation energy": -0.495, "cohesive energy": 4.43}, "volume_above_measured_percent": 1.7, "vCPU_hours": 0.18, "longest_run": "Our DFT code, r²SCAN relaxation (16 atoms, 4×4×4 k-mesh, 5 steps): 26 s on 4 vCPUs (Intel Xeon)", "notes_on_the_results": {"notes": ["Its formation energy is from fcc Ir (space group Fm-3m) and black As (space group Cmce, not its usual form)."]}}, {"method": "r²SCAN", "program": "VASP 6.6.1", "values": {"formation energy": -0.499, "cohesive energy": 4.42}, "volume_above_measured_percent": 1.8, "notes_on_the_results": {"notes": ["Its formation energy is from fcc Ir (space group Fm-3m) and black As (space group Cmce, not its usual form)."]}}, {"method": "r²SCAN+D3", "program": "our DFT code", "values": {"formation energy": -0.505}, "volume_above_measured_percent": 0.4, "vCPU_hours": 0.13, "longest_run": "Our DFT code, r²SCAN+D3 single point with band energies (16 atoms, 5×5×5 k-mesh, bands at 4 k-points): 20 s on 4 vCPUs (Intel Xeon)"}, {"method": "r²SCAN+D4", "program": "our DFT code", "values": {"formation energy": -0.507}, "volume_above_measured_percent": 0.7, "vCPU_hours": 0.17, "longest_run": "Our DFT code, r²SCAN+D4 single point (16 atoms, 6×6×6 k-mesh): 29 s on 4 vCPUs (Intel Xeon)"}, {"method": "r²SCAN+rVV10", "program": "our DFT code", "values": {"formation energy": -0.489, "cohesive energy": 4.68}, "volume_above_measured_percent": 0.8, "vCPU_hours": 0.2, "longest_run": "Our DFT code, r²SCAN+rVV10 single point (16 atoms, 6×6×6 k-mesh): 34 s on 4 vCPUs (Intel Xeon)"}, {"method": "SCAN", "program": "VASP 6.6.1", "values": {"formation energy": -0.534}, "volume_above_measured_percent": 0.0}, {"method": "r²SCAN+rVV10, corrected for spin–orbit coupling", "program": "our DFT code", "structure_from": "r²SCAN+rVV10", "spin_orbit_shift_from": {"formation energy": "r²SCAN+rVV10+SOC in our DFT code"}, "values": {"formation energy": -0.482}, "vCPU_hours": 0.1, "longest_run": "Our DFT code, r²SCAN+rVV10+SOC single point with band energies (16 atoms, 32 k-points, with a search for the band edges over many further k-points): 13 s on 16 vCPUs (AMD EPYC)"}, {"method": "r²SCAN, corrected for spin–orbit coupling", "program": "our DFT code", "structure_from": "r²SCAN", "spin_orbit_shift_from": {"formation energy": "r²SCAN+SOC in our DFT code"}, "values": {"formation energy": -0.488}, "vCPU_hours": 0.12, "longest_run": "Our DFT code, r²SCAN+SOC single point with band energies (16 atoms, 32 k-points, bands at 7 k-points): 17 s on 16 vCPUs (AMD EPYC)", "notes_on_the_results": {"notes": ["Its formation energy is from fcc Ir (space group Fm-3m) and black As (space group Cmce, not its usual form)."]}}], "hybrid functionals": [{"method": "B3LYP", "program": "our DFT code", "values": {"formation energy": -0.469}, "volume_above_measured_percent": 5.5, "vCPU_hours": 1.7, "longest_run": "Our DFT code, B3LYP relaxation (16 atoms, 32 k-points, 5 steps): 78 s on 16 vCPUs (AMD EPYC)"}, {"method": "HSE06", "program": "our DFT code", "values": {"formation energy": -0.579}, "volume_above_measured_percent": 0.3, "vCPU_hours": 1.1, "longest_run": "Our DFT code, HSE06 relaxation (16 atoms, 3×3×3 k-mesh, 5 steps): 66 s on 16 vCPUs (Intel Xeon)"}, {"method": "HSE06+D3", "program": "our DFT code", "values": {"formation energy": -0.577}, "volume_above_measured_percent": -2.9, "vCPU_hours": 1.2, "longest_run": "Our DFT code, HSE06+D3 single point (16 atoms, 3×3×3 k-mesh, spin-polarised): 58 s on 16 vCPUs (AMD EPYC)"}, {"method": "HSEsol", "program": "our DFT code", "values": {"formation energy": -0.615}, "volume_above_measured_percent": -1.6, "vCPU_hours": 2.6, "longest_run": "Our DFT code, HSEsol single point (16 atoms, 3×3×3 k-mesh, spin-polarised): 2.7 min on 16 vCPUs (Intel Xeon)"}, {"method": "PBE0", "program": "our DFT code", "values": {"formation energy": -0.594}, "volume_above_measured_percent": 0.3, "vCPU_hours": 1.1, "longest_run": "Our DFT code, PBE0 single point (16 atoms, 3×3×3 k-mesh, spin-polarised): 57 s on 16 vCPUs (AMD EPYC)"}, {"method": "r²SCAN0", "program": "our DFT code", "values": {"formation energy": -0.645}, "volume_above_measured_percent": -0.9, "vCPU_hours": 1.1, "longest_run": "Our DFT code, r²SCAN0 single point (16 atoms, 3×3×3 k-mesh, spin-polarised): 72 s on 16 vCPUs (AMD EPYC)"}, {"method": "r²SCANh", "program": "our DFT code", "values": {"formation energy": -0.553}, "volume_above_measured_percent": 0.6, "vCPU_hours": 1.1, "longest_run": "Our DFT code, r²SCANh single point (16 atoms, 3×3×3 k-mesh, spin-polarised): 74 s on 16 vCPUs (AMD EPYC)"}, {"method": "HSE06, corrected for spin–orbit coupling", "program": "our DFT code", "structure_from": "HSE06", "spin_orbit_shift_from": {"formation energy": "r²SCAN+SOC in our DFT code"}, "values": {"formation energy": -0.572}, "vCPU_hours": 2.9, "longest_run": "Our DFT code, HSE06+SOC single point (16 atoms, 4×4×4 k-mesh): 5.3 min on 32 vCPUs (Intel Xeon)"}]}}